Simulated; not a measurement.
{"formula": "K4NpPu3S8", "space_group": "R-3m", "property": "Mössbauer parameters", "of": {"nucleus": "237Np"}, "method": {"name": "r²SCAN+rVV10", "program": "dft", "known_error": "In our tests its isomer shifts missed 6 measured ones by 6 mm/s on average, of a range of 92."}, "notes": ["The parameters are for atoms at rest. They are calculated with harder PAW data than usual. Velocities are for the γ ray of 59.54 keV. The coupling is eQVzz, for the ground level's tabulated quadrupole moment Q of +3886 mb (Stone, IAEA, INDC(NDS)-0833, 2021).", "The isomer shift is against NpAl₂, from the density at the nucleus by a straight line that is fitted to the measured shifts of 6 sites. So few sites, of which only one is in a metal, make the known error itself unsure. The one of Np(VI) was missed by 16 mm/s when it was left out of the fit. We haven't compared this nucleus's calculated couplings with measured ones.", "Spin–orbit coupling is left out, which can move the gradients at and beside Np and Pu. In our tests it moved some heavy elements' by next to nothing, and Bi's in Bi₂Se₃ by over half.", "The gradients are those of the magnetic state, whose order, uneven filling of the orbitals or slight distortion can give a site a gradient or an asymmetry that the structure's symmetry forbids.", "The remaining notes are on the crystal's structure and ground state.", "A partly filled 5f shell has several states in r²SCAN, and a calculation can end in one that is up to 0.1 eV per atom above the lowest, with another gap and another ranking of the magnetic orders.", "The ground state's moments on neptunium and plutonium are the spins alone, without the orbital moments that spin–orbit coupling brings. The real moments on neptunium and plutonium, and their order, may be quite different, or they may vanish.", "r²SCAN puts the filled 5f levels of neptunium and plutonium too high and the empty ones too low, so the real gap may be much wider than r²SCAN's.", "With spin–orbit coupling a gap in r²SCAN+rVV10 is usually too narrow, so it needn't be nearer the real one than the gap without.", "r²SCAN+rVV10 can choose the wrong magnetic order, or give one to a crystal that really has none."], "caution": "The crystal's structure or ground state is in some doubt; see the notes after the results.", "structure": {"cell": {"a": 8.286, "c": 21.675}, "sites": [["K", "3a", 0, 0, 0], ["K", "9e", 0.5, 0, 0], ["Np", "3b", 0, 0, 0.5], ["Pu", "9d", 0.5, 0, 0.5], ["S", "6c", 0, 0, 0.235], ["S", "18h", 0.1664, 0.8336, 0.569]], "relaxed_in": "r²SCAN+rVV10", "starting_structure": "a calculated one from the Alexandria database"}, "values": {"sites": {"Np": {"isomer_shift_mm_per_s": 21, "quadrupole_coupling_mm_per_s": null}}}, "ground_state": {"method": "r²SCAN+rVV10", "program": "dft", "energy_above_hull_meV_per_atom": 0, "magnetic_order": "ferromagnetic", "kind_of_order_is_decided_in_this_method": false}, "notes_on_the_results": {"notes": ["At Np the calculation gives a quadrupole coupling eQVzz of +21.63 mm/s, from Vzz = +11.1 along c and η = 0, with Vzz in 10²¹ V/m².", "No quadrupole coupling is given as a value, since the f shell may be partly filled, and this calculation can't be relied on for which of its orbitals are filled.", "No hyperfine field is given, since at Np it usually comes mostly from the 5f electrons' orbital moment, which needs spin–orbit coupling.", "The remaining notes are on the crystal's structure and ground state.", "The magnetic order is undecided, since the lowest states are too close to rank with confidence."]}, "run_times": {"this_property": ["r²SCAN+rVV10 single point with electric field gradients (16 atoms, 256 k-points, spin-polarised, 800 eV cutoff): 5.0 min on 16 vCPUs (Intel Xeon)."]}}